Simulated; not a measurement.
{"formula": "LaH2", "space_group": "Fm-3m", "property": "relaxed structure and ground state", "method": {"name": "r²SCAN", "program": "VASP 6.6.1", "in_general": "The crystal is relaxed with density functional theory in VASP, a plane-wave PAW code, using r²SCAN, a meta-GGA functional, with spin. DFT starts from a learned potential's guess (PET-MAD or PET-OMat) where that lies near the starting structure, and from the starting structure too where the guess goes far. A few collinear magnetic orders are tried wherever a moment survives, and the relaxation keeps the starting symmetry unless such an order lowers it. All this is at 0 K, for perfectly ordered crystals, without zero-point energy, spin–orbit coupling, a Hubbard U or long-range dispersion forces. VASP gives the energies, forces and stresses, and our own optimiser moves the atoms and the cell, with the stress corrected for the finite cutoff."}, "values": {"volume_Å3_per_atom": 15.15, "density_g_per_cm3": 5.15, "formation_energy_eV_per_atom": -0.74, "cohesive_energy_eV_per_atom": 3.61, "band_gap_eV": 0.0, "magnetic_order": "none"}, "structure": {"cell": {"a": 5.665}, "sites": [["La", "4a", 0, 0, 0], ["H", "8c", 0.25, 0.25, 0.25]], "relaxed_in": "r²SCAN", "starting_structure": "a measured one from the Crystallography Open Database", "before_relaxation": {"space_group": "Fm-3m", "cell": {"a": 5.658}, "sites": [["La", "4a", 0, 0, 0], ["H", "8c", 0.25, 0.25, 0.25]]}}, "measured": ["Measured at an unlisted temperature: a = 5.658 Å (Zeitschrift für Physikalische Chemie (Frankfurt Am Main) 114, 45, 1979; COD 1538926). The relaxed volume is 0.4% larger."], "notes_on_the_results": {"notes": ["Relaxed LaH₂: space group Fm-3m, 3 atoms in the primitive cell, 15.15 Å³ per atom, 5.15 g/cm³", "Neighbours: La has 8 H at 2.45 Å and 12 La at 4.01 Å [LaH₈ cube]. H has 4 La at 2.45 Å.", "Formation energy: −0.740 eV per atom, from double hcp La (space group P6_3/mmc) and H₂ molecules.", "Cohesive energy: 3.61 eV per atom, from free atoms. The elements' own are La 3.93, H 2.33. These all leave out spin–orbit coupling, which usually lowers a free atom's energy more than a bound one's, and so would probably lower the crystal's cohesive energy by up to about 0.03 eV per atom.", "Magnetism: no moments. Weak ones appear on a coarse mesh of k-points, but not on the finest.", "Band gap (r²SCAN): none, so it is a metal. The density of states at the Fermi level, averaged over about 0.1 eV, is 0.31 per eV per atom."]}, "run_times": {"this_calculation": ["VASP, r²SCAN single point, 3 runs (3 atoms, light settings): from 14 s (5×5×5 k-mesh, spin-polarised) to 25 s (8×8×8 k-mesh) on 4 vCPUs (Intel Xeon), summing to 60 s.", "The learned potential PET-OMat, finite-difference Hessian to precondition DFT's relaxation, 4 runs (3 atoms): 9 to 12 s each on 4 vCPUs (AMD EPYC), summing to 40 s.", "VASP, r²SCAN relaxation, 4 runs (3 atoms, 3 steps): from 54 s (432 k-points, spin-polarised) to 2.8 min (13×13×13 k-mesh, spin-polarised) on 4 vCPUs (Intel Xeon), summing to 5.7 min.", "VASP, r²SCAN single point with band energies (3 atoms, 1,024 k-points, bands at 96 k-points): 24 s on 4 vCPUs (Intel Xeon).", "Together these used 31 vCPU-minutes."]}}